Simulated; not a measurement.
{"property": "hyperfine couplings of a paramagnetic defect, as ESR and ENDOR would see them", "host": "bulk hexagonal BN", "formula": "BN", "defect": "O on a site of N next to a vacancy of B", "symbol": "O_N–v_B", "charge": 0, "spin_S": "1", "method": "Every coupling is calculated by DFT, and not measured, in the plane-wave PAW program VASP 6.6.1 (a patched build), with the tensors as in Szász, Hornos, Marsman and Gali (Phys. Rev. B 88, 075202). Each is under its method's name: the screened hybrid HSE06; DD-PBE0, an unscreened hybrid with a share of 1/ε∞ = 0.262 of exact exchange (with ε∞ from r²SCAN in our DFT code); the meta-GGA r²SCAN; or the GGA PBEsol. With less exact exchange a trapped carrier tends to spread further. The cell has 168 sites, on the measured lattice (Wyckoff, Crystal Structures, volume 1, 1963), with the Γ point alone, a cutoff of 400 eV and the PAW files B, N and O. The starting structure and the spin came from an earlier search over sites, shapes and spins, in r²SCAN and HSE06 in our DFT code. HSE06 relaxed it at that spin, aiming at forces under 0.05 eV/Å. Each method was then made self-consistent at that one structure and spin, from HSE06's orbitals. The contact term includes VASP's perturbative term for the core's polarisation at B, N and O, which VASP finds with a GGA's potential in every method. No zero-field splitting is given, since this method can't give one for spins on heavier atoms or on separate anions. The calculation is scalar-relativistic, with no spin–orbit coupling, and so has no g shift and no orbital term. It has no vibrations either. Nuclear spins, moments and abundances are from EasySpin's table, after Stone (IAEA INDC(NDS)-0658 and 0650).", "lab_check": "For nuclei other than transition-metal guests' own, the method passed its check against 73 measured couplings of 45 centres: HSE06's median error in a coupling's size was 7%, with 65 within 30%. DD-PBE0's was 7%, r²SCAN's 10% and PBEsol's 19%. HSE06's median error in 16 measured quadrupole couplings' sizes was 8%, and 58 of 71 centres had the point group of their source's model. Signs weren't checked, and many of the measured values were read from abstracts or from others' tables. Another 8 measured centres have no finished calculation.", "known_error": "In tests in HSE06 on a few centres, the largest coupling of the atom with the most spin changed by up to 7% in a cell twice as large (5 centres, in SiC, AlN, Si₃N₄ and HfO₂), by up to 3% with a higher cutoff and finer grids (9 centres), and by under 1% when relaxed further (10). In the first two of those tests, weaker couplings changed by up to 11% and 6%. All of those were at the Γ point. For five more centres in smaller cells of InGaZnO₄, In₂O₃ and ZnO, three of them at a mean-value point, the higher cutoff and finer grids changed none by over 4%. In narrower gaps the spin reaches further, and the errors are larger: for Se⁺ in Si, in PBEsol, 512 sites on a mesh changed the nearest Si's coupling by about 20%, and a weaker one by over a factor of two. Each PAW file was tested on a few small radicals or free ions, against all-electron X2C in PySCF in the same functional, with the coupling's operator by our own code. Each isotope below has VASP's error in a for the worst test with s-like spin, and for the worst with pure p or d spin, whose a comes from polarisation alone, where there was such a test. Those errors are percentages of the all-electron HSE06 value, and a positive one lies on the side away from zero. With p or d spin, much of r²SCAN's and PBEsol's difference from HSE06 in a is this error in the core's treatment, so b and the atoms' spins compare the functionals more fairly. The field gradients weren't tested in that way. Quadrupole couplings of B, Zn, Ga, Ge and In may be somewhat off. Searching 61 defects again, with three times the random moves, found a lower state at 7 of their 183 stable charges (4%).", "definitions": "Couplings are for H = S·A·I, with the state's whole spin S, and include the sign of the isotope's magnetic moment. The isotropic part a is the contact term. The axial part b is half of the dipolar principal value of largest size, so an axial tensor has a + 2b along its axis and a − b across it. At g = 2, 28.0 MHz splits a line by 1 mT. Vzz is the electric field gradient's principal value of largest size, and η is |Vxx − Vyy|/|Vzz|. In the methods other than HSE06, b and Vzz are from the principal values whose axes lie nearest to HSE06's. An atom's spin is the net spin, in electrons, of all the space that is nearer to it than to any other atom, so a vacancy's is shared among its neighbours. The parts by angular momentum are those within its PAW sphere, which misses much of a diffuse orbital and can take in some of a neighbour's. Places are in Å from the defect's middle. They and the axes are in the Cartesian frame of the primitive cell below. A small v is a vacancy.", "structure_in_HSE06": {"in_words": "One O lies on a 3-fold site of N, with 2 B at 1.38 Å. A 3-fold site of B is empty, 1.55 Å from the O.", "atoms_as_element_x_y_z_spin": ["O 0.67 -0.38 0.00 0.04", "B 1.85 0.36 0.00 0.00", "B 0.62 -1.76 0.00 0.00", "N -2.08 -0.40 0.00 0.85", "N -0.68 2.03 0.00 0.85"]}, "spin_on_all_atoms_by_element": {"HSE06": {"B": 0.04, "N": 1.92, "O": 0.04}, "DD-PBE0": {"B": 0.04, "N": 1.93, "O": 0.04}, "r²SCAN": {"B": 0.02, "N": 1.93, "O": 0.05}, "PBEsol": {"B": 0.07, "N": 1.87, "O": 0.07}}, "isotopes": {"¹⁷O": {"I": "5/2", "γ/2π_MHz/T": -5.774, "Q_barn": -0.0256, "natural_abundance_percent": 0.038, "tests_on_radicals": {"with s-like spin": {"all_electron_a_in_HSE06_MHz": -275, "VASP's_error_percent": {"HSE06": 3, "r²SCAN": 15, "PBEsol": 6}}, "with pure p spin": {"all_electron_a_in_HSE06_MHz": -58.8, "VASP's_error_percent": {"HSE06": 5, "r²SCAN": 69, "PBEsol": 19}}, "VASP's_error_in_b_in_HSE06_percent": 2}}, "¹⁴N": {"I": "1", "γ/2π_MHz/T": 3.078, "Q_barn": 0.02044, "natural_abundance_percent": 99.632, "tests_on_radicals": {"with s-like spin": {"all_electron_a_in_HSE06_MHz": 127, "VASP's_error_percent": {"HSE06": 2, "r²SCAN": 13, "PBEsol": 5}}, "with pure p spin": {"all_electron_a_in_HSE06_MHz": 26.2, "VASP's_error_percent": {"HSE06": 6, "r²SCAN": 67, "PBEsol": 22}}, "VASP's_error_in_b_in_HSE06_percent": 3}}, "¹¹B": {"I": "3/2", "γ/2π_MHz/T": 13.663, "Q_barn": 0.04059, "natural_abundance_percent": 80.1, "tests_on_radicals": {"with s-like spin": {"all_electron_a_in_HSE06_MHz": 375, "VASP's_error_percent": {"HSE06": 1, "r²SCAN": 2, "PBEsol": 4}}, "with pure p spin": {"all_electron_a_in_HSE06_MHz": -22.0, "VASP's_error_percent": {"HSE06": 99, "r²SCAN": -81, "PBEsol": 5}}, "VASP's_error_in_b_in_HSE06_percent": 2}}}, "about_the_shells": "No symmetry was imposed on the runs. The approximate point group has those of the crystal's operations that keep the nearby atoms within 0.07 Å (0.2 Å in a flexible network, if its bonds match), and the main spins and their couplings within 15%, in HSE06 or on a mesh if one was run. Spins and tensors are averaged over it, since the supercell and its k-point often have less symmetry than the defect. Where they split like nuclei by more than that, the group found is too low. A shell is the nuclei of one element that lie about as far from the defect's middle and whose principal values match within about 5% of the largest, by symmetry or by chance. Its values are their mean, and its place, neighbours and axis are those of one of them. Only the defect's own atoms, those with the most spin and the most strongly coupled are given, and none that lies nearly as close to the defect's image in the next cell. The values are for one frozen structure, whose spin can be gathered on fewer atoms than ESR finds. A real centre that hops or tunnels between like distortions shows their average, and one on another of the host's sites may differ.", "approximate_point_group": "C2v", "shells": [{"nucleus": "¹⁷O", "count": 1, "role": "the defect's own", "place_Å": "0.67 -0.38 0.00", "from_the_nearest_atom_with_the_most_spin_Å": 2.76, "neighbours": "2 B at 1.38 Å", "spin_on_each_atom": {"HSE06": 0.041, "DD-PBE0": 0.041, "r²SCAN": 0.049, "PBEsol": 0.067}, "spin_in_its_sphere_in_HSE06": {"s": 0.004, "p": 0.032}, "isotropic_a_MHz": {"HSE06": -18.6, "DD-PBE0": -18.4, "r²SCAN": -22.3, "PBEsol": -22.6}, "core's_part_of_a_in_HSE06_MHz": 2.41, "axial_b_MHz": {"HSE06": -3.34, "DD-PBE0": -3.28, "r²SCAN": -4.07, "PBEsol": -5.23}, "principal_values_in_HSE06_MHz": [-25.2, -15.3, -15.1], "axis_of_b_in_HSE06": "0.87 -0.50 0.00", "quadrupole_coupling_eQVzz/h_MHz": {"HSE06": -5.18, "DD-PBE0": -5.2, "r²SCAN": -4.93, "PBEsol": -4.6}, "η_in_HSE06": 0.61}, {"nucleus": "¹⁴N", "count": 2, "role": "the one with the most spin in HSE06", "place_Å": "-2.08 -0.40 0.00", "neighbours": "2 B at 1.40 Å", "spin_on_each_atom": {"HSE06": 0.849, "DD-PBE0": 0.852, "r²SCAN": 0.839, "PBEsol": 0.785}, "spin_in_its_sphere_in_HSE06": {"s": 0.038, "p": 0.575}, "isotropic_a_MHz": {"HSE06": 38.0, "DD-PBE0": 38.1, "r²SCAN": 48.6, "PBEsol": 31.0}, "core's_part_of_a_in_HSE06_MHz": -20.5, "axial_b_MHz": {"HSE06": 20.6, "DD-PBE0": 20.7, "r²SCAN": 20.6, "PBEsol": 19.0}, "principal_values_in_HSE06_MHz": [79.2, 18.4, 16.4], "axis_of_b_in_HSE06": "0.86 0.50 0.00", "quadrupole_coupling_eQVzz/h_MHz": {"HSE06": 4.48, "DD-PBE0": 4.5, "r²SCAN": 4.32, "PBEsol": 3.87}, "η_in_HSE06": 0.25}, {"nucleus": "¹¹B", "count": 2, "place_Å": "-3.21 0.43 0.00", "from_the_nearest_atom_with_the_most_spin_Å": 1.4, "neighbours": "3 N at 1.40 to 1.45 Å", "spin_on_each_atom": {"HSE06": 0.006, "DD-PBE0": 0.006, "r²SCAN": 0.001, "PBEsol": 0.011}, "spin_in_its_sphere_in_HSE06": {"s": -0.002, "p": -0.002}, "isotropic_a_MHz": {"HSE06": -6.35, "DD-PBE0": -6.38, "r²SCAN": -9.73, "PBEsol": -4.97}, "core's_part_of_a_in_HSE06_MHz": 0.3, "axial_b_MHz": {"HSE06": 3.56, "DD-PBE0": 3.57, "r²SCAN": 3.5, "PBEsol": 3.35}, "principal_values_in_HSE06_MHz": [-11.7, -8.16, 0.77], "axis_of_b_in_HSE06": "0.78 -0.63 0.00", "quadrupole_coupling_eQVzz/h_MHz": {"HSE06": 3.48, "DD-PBE0": 3.5, "r²SCAN": 3.52, "PBEsol": 3.19}, "η_in_HSE06": 0.18}, {"nucleus": "¹¹B", "count": 2, "place_Å": "-1.91 -1.79 0.00", "from_the_nearest_atom_with_the_most_spin_Å": 1.4, "neighbours": "3 N at 1.40 to 1.46 Å", "spin_on_each_atom": {"HSE06": 0.003, "DD-PBE0": 0.003, "r²SCAN": -0.002, "PBEsol": 0.008}, "spin_in_its_sphere_in_HSE06": {"s": -0.002, "p": -0.005}, "isotropic_a_MHz": {"HSE06": -6.36, "DD-PBE0": -6.43, "r²SCAN": -9.75, "PBEsol": -4.38}, "core's_part_of_a_in_HSE06_MHz": 0.59, "axial_b_MHz": {"HSE06": 3.6, "DD-PBE0": 3.61, "r²SCAN": 3.49, "PBEsol": 3.31}, "principal_values_in_HSE06_MHz": [-11.2, -8.68, 0.83], "axis_of_b_in_HSE06": "-0.19 0.98 0.00", "quadrupole_coupling_eQVzz/h_MHz": {"HSE06": 3.49, "DD-PBE0": 3.51, "r²SCAN": 3.52, "PBEsol": 3.19}, "η_in_HSE06": 0.18}, {"nucleus": "¹⁴N", "count": 2, "place_Å": "0.59 4.03 0.00", "from_the_nearest_atom_with_the_most_spin_Å": 2.37, "neighbours": "3 B at 1.44 to 1.46 Å", "spin_on_each_atom": {"HSE06": 0.043, "DD-PBE0": 0.043, "r²SCAN": 0.048, "PBEsol": 0.051}, "spin_in_its_sphere_in_HSE06": {"s": 0.005, "p": 0.033}, "isotropic_a_MHz": {"HSE06": 7.18, "DD-PBE0": 7.22, "r²SCAN": 7.78, "PBEsol": 6.51}, "core's_part_of_a_in_HSE06_MHz": -1.18, "axial_b_MHz": {"HSE06": 1.42, "DD-PBE0": 1.4, "r²SCAN": 1.54, "PBEsol": 1.63}, "principal_values_in_HSE06_MHz": [10.0, 5.77, 5.76], "axis_of_b_in_HSE06": "0.32 0.95 0.00", "quadrupole_coupling_eQVzz/h_MHz": {"HSE06": 0.4, "DD-PBE0": 0.4, "r²SCAN": 0.39, "PBEsol": 0.36}, "η_in_HSE06": 0.86}, {"nucleus": "¹⁴N", "count": 2, "place_Å": "-1.93 4.04 0.00", "from_the_nearest_atom_with_the_most_spin_Å": 2.37, "neighbours": "3 B at 1.44 to 1.45 Å", "spin_on_each_atom": {"HSE06": 0.043, "DD-PBE0": 0.042, "r²SCAN": 0.047, "PBEsol": 0.05}, "spin_in_its_sphere_in_HSE06": {"s": 0.005, "p": 0.033}, "isotropic_a_MHz": {"HSE06": 6.87, "DD-PBE0": 6.92, "r²SCAN": 7.45, "PBEsol": 6.14}, "core's_part_of_a_in_HSE06_MHz": -1.17, "axial_b_MHz": {"HSE06": 1.41, "DD-PBE0": 1.4, "r²SCAN": 1.54, "PBEsol": 1.63}, "principal_values_in_HSE06_MHz": [9.7, 5.46, 5.46], "axis_of_b_in_HSE06": "-0.32 0.95 0.00", "quadrupole_coupling_eQVzz/h_MHz": {"HSE06": -0.32, "DD-PBE0": -0.33, "r²SCAN": -0.27, "PBEsol": -0.14}, "η_in_HSE06": 0.83}, {"nucleus": "¹¹B", "count": 2, "place_Å": "-3.19 4.76 0.00", "from_the_nearest_atom_with_the_most_spin_Å": 3.7, "neighbours": "3 N at 1.44 to 1.45 Å", "spin_on_each_atom": {"HSE06": 0.007, "DD-PBE0": 0.007, "r²SCAN": 0.008, "PBEsol": 0.009}, "spin_in_its_sphere_in_HSE06": {"s": 0.002, "p": 0.005}, "isotropic_a_MHz": {"HSE06": 4.6, "DD-PBE0": 4.59, "r²SCAN": 4.99, "PBEsol": 4.84}, "core's_part_of_a_in_HSE06_MHz": -0.31, "axial_b_MHz": {"HSE06": 0.74, "DD-PBE0": 0.74, "r²SCAN": 0.81, "PBEsol": 0.85}, "principal_values_in_HSE06_MHz": [6.08, 3.99, 3.72], "axis_of_b_in_HSE06": "0.82 -0.57 0.00", "quadrupole_coupling_eQVzz/h_MHz": {"HSE06": 3.7, "DD-PBE0": 3.72, "r²SCAN": 3.72, "PBEsol": 3.42}, "η_in_HSE06": 0.01}, {"nucleus": "¹¹B", "count": 2, "place_Å": "-3.17 -3.94 0.00", "from_the_nearest_atom_with_the_most_spin_Å": 3.7, "neighbours": "3 N at 1.44 to 1.45 Å", "spin_on_each_atom": {"HSE06": 0.007, "DD-PBE0": 0.007, "r²SCAN": 0.008, "PBEsol": 0.009}, "spin_in_its_sphere_in_HSE06": {"s": 0.002, "p": 0.005}, "isotropic_a_MHz": {"HSE06": 4.57, "DD-PBE0": 4.56, "r²SCAN": 4.93, "PBEsol": 4.79}, "core's_part_of_a_in_HSE06_MHz": -0.3, "axial_b_MHz": {"HSE06": 0.75, "DD-PBE0": 0.75, "r²SCAN": 0.82, "PBEsol": 0.84}, "principal_values_in_HSE06_MHz": [6.08, 3.9, 3.74], "axis_of_b_in_HSE06": "0.03 1.00 0.00", "quadrupole_coupling_eQVzz/h_MHz": {"HSE06": 3.7, "DD-PBE0": 3.72, "r²SCAN": 3.72, "PBEsol": 3.42}, "η_in_HSE06": 0.01}], "agreement_between_methods": {"about": "Each is against HSE06. The overlap is 1 − Σ|s − s′|/Σ(|s| + |s′|) over all atoms, and is 1 where their spins are the same. The counts and the mean are over the shells above that have a principal value of 5 MHz or more in HSE06, and the mean is of the changes' sizes, in the principal value whose axis lies nearest to that of HSE06's largest. DD-PBE0 has nearly HSE06's share of exact exchange in this host, so their agreement is little test.", "DD-PBE0": {"overlap_of_the_atoms'_spins": 1.0, "shells_with_the_same_sign_of_a": "8 of 8", "same_strongest_shell": true, "mean_change_in_the_largest_principal_value_percent": 0}, "r²SCAN": {"overlap_of_the_atoms'_spins": 0.98, "shells_with_the_same_sign_of_a": "8 of 8", "same_strongest_shell": true, "mean_change_in_the_largest_principal_value_percent": 16}, "PBEsol": {"overlap_of_the_atoms'_spins": 0.94, "shells_with_the_same_sign_of_a": "8 of 8", "same_strongest_shell": true, "mean_change_in_the_largest_principal_value_percent": 11}}, "host_crystal": {"space_group": "P6_3/mmc", "primitive_cell_Å": ["2.5040 0.0000 0.0000", "-1.2520 2.1685 0.0000", "0.0000 0.0000 6.6610"], "supercell_matrix": [[-2, 3, -1], [-2, 3, 1], [5, 3, -1]], "nearest_image_Å": 12.8}, "run_times": ["a rough start in PBEsol or PBEsol+U, an HSE06 relaxation, and the couplings in HSE06 and then in the three other methods, in VASP (167 atoms): 2,535 s on 16 vCPUs (AMD EPYC)."]}